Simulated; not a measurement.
{"material": "amorphous SiO₂/largely crystalline HfO₂ with an oxide layer of Ca", "family": "dipole layers between amorphous silica and largely crystalline hafnia", "design": {"dopant": "Ca", "codopant": null, "share": 50}, "added_cations_1e14_per_cm2": {"Ca": 7.26}, "method": "Learned potentials made this structure. NEP89 quenched the two films, and PET-MAD relaxed them, and then, with every mass set to 25 u, melted the middle of the stack at 5000 K, held it at 3200 K for 4.5 ps, cooled it to 1400 K in 9 ps and then to 100 K, and relaxed it. r²SCAN at 500 eV (PAW, Γ point, dipole correction) then relaxed it for up to 12 steps, towards 0.12 eV/Å. Atoms tagged 0 stayed where the potentials put them, and those tagged 2 moved as one body. The undoped stacks' and crystalline oxides' values were calculated beforehand in the DFT code, with the same PAW files. A threshold shift is the vacuum step of a blank, which is the same stack with a layer of HfO₂, less this stack's.", "check_against_measurements": "This method missed its check: for six elements, differences between mean shifts were 0.32 V off, where 0.25 was allowed and predicting no change gives 0.44. That supports a large change's direction, and not its size. The other quantities are unchecked. No measured shift was compared for Ca.", "limits": "There is no silicon channel, gate metal or fixed charge, and the layer was put at the interface by hand. The potentials have no explicit long-range electrostatics. PET-MAD's energies favour large dipoles more than r²SCAN's do, so it probably exaggerates differences between layers. The slab's free faces can set its gap. The melt's height is fixed by an assumed volume for each oxide, which the added thickness mostly repeats.", "note": "This is one small glass. Its step scatters from glass to glass by 0.6 to 1.2 V, depending on the layer, so only the mean of many is a prediction. A state's shares are as the DFT code divides it among the atoms, and another division would give other shares.", "zero_of_the_shifts": "The blank only adds HfO₂ to HfO₂, which should shift nothing, yet its vacuum step lies 0.26 ± 0.05 V from that of the stack with no layer, for an unknown cause. So the zero of these shifts is unsure by about that much, and those from the blank were mostly more negative than the measured ones.", "threshold_shift_of_all_cells_V": {"mean": -0.842, "standard_error": 0.079, "cells": 128, "mean_from_the_stack_with_no_layer": -0.578}, "r2SCAN": {"vacuum_step_hafnia_less_silica_eV": 1.018, "slab_gap_eV": 2.894, "highest_filled_state_shares": {"O": 0.95, "Si": 0.0, "Hf": 0.05, "Ca": 0.0}, "lowest_empty_state_shares": {"O": 0.66, "Si": 0.28, "Hf": 0.01, "Ca": 0.05}, "threshold_shift_V": -2.432, "largest_force_left_eV_per_angstrom": 0.088, "dopants": {"Ca": {"effective_coordination_number": 4.84, "oxygen_bond_angstrom": 2.324, "share_of_its_oxygens_on_Si": 0.41, "share_of_its_oxygens_on_Hf": 0.78}}, "Si_O_Si_bridges": 43, "oxygens_on_one_Si": 10, "O_O_bonds": 0}, "structure_from_the_learned_potentials": {"cell_angstrom": [10.5, 10.5, 29.0], "elements": "O O O O O Si Si O Si Si Si O Si Si O O O Si O Si Si O O Si Si Si O O O O O Si O O O O O O O O Si O O O Si O O O O O O O O Si O O O Si Si O Si Si Si O Si O Si O O O O O Hf O O O Hf O Hf O O O O O O O Hf O O O Hf Hf O O O O Hf O O O O O O Hf Hf O Hf O Hf O O Hf O O Hf Hf O O Hf O Hf O Hf O Hf O Hf O O Hf O Hf O O Hf O O O O O O O Hf Hf O O Ca O Ca Ca O Ca O O Ca Ca Ca O Ca O", "tags": "1010110000001111001011010011000100110011101000010101110010110100101101102112222212121122122122212121111111122221112221122112111222121212212112111111111111111111", "positions_angstrom": [[10.021, 7.612, 11.102], [6.463, 9.793, 5.478], [8.07, 5.336, 15.096], [7.145, 3.904, 5.859], [6.627, 4.493, 13.018], [9.374, 0.853, 9.26], [5.062, 9.721, 6.316], [4.737, 3.018, 6.402], [2.286, 0.317, 6.396], [1.471, 7.931, 7.665], [6.609, 5.971, 8.751], [3.157, 4.156, 8.132], [3.823, 4.714, 11.724], [9.426, 6.17, 11.637], [1.264, 8.171, 9.264], [3.256, 3.909, 12.972], [5.326, 6.929, 8.377], [5.747, 4.28, 6.594], [2.653, 8.875, 13.949], [3.699, 2.698, 7.592], [0.466, 8.819, 10.517], [4.823, 3.658, 10.927], [3.79, 0.089, 5.76], [6.631, 4.765, 14.699], [8.681, 3.822, 6.427], [6.807, 9.943, 8.745], [10.045, 10.114, 10.087], [4.207, 9.16, 11.899], [4.597, 8.189, 6.206], [6.177, 4.528, 8.145], [0.676, 4.201, 8.771], [4.202, 2.292, 10.326], [8.748, 3.639, 8.047], [8.982, 10.395, 5.539], [10.165, 5.627, 12.916], [6.71, 5.636, 10.302], [1.889, 9.407, 7.107], [8.011, 6.479, 8.031], [9.742, 2.298, 10.012], [7.745, 0.721, 9.219], [2.177, 4.114, 9.435], [4.516, 2.015, 8.811], [5.443, 5.76, 15.159], [9.978, 0.842, 7.755], [9.97, 1.032, 6.139], [5.452, 10.163, 7.855], [8.366, 7.775, 5.716], [2.528, 2.643, 10.271], [2.732, 6.909, 7.412], [1.537, 9.411, 11.598], [0.962, 0.732, 5.532], [6.056, 8.639, 14.81], [4.9, 1.085, 11.126], [2.79, 9.744, 12.615], [9.45, 2.54, 5.78], [2.49, 1.681, 7.269], [4.873, 6.004, 12.047], [7.912, 9.303, 6.057], [5.483, 10.088, 11.481], [6.269, 9.41, 10.216], [9.066, 6.73, 6.771], [6.538, 5.679, 11.893], [4.341, 6.862, 7.067], [4.889, 5.607, 6.162], [6.816, 9.985, 14.388], [9.337, 5.275, 6.089], [9.687, 3.819, 9.357], [6.376, 10.406, 12.804], [0.046, 7.358, 7.101], [2.653, 5.164, 10.61], [9.34, 4.99, 10.446], [7.828, 9.237, 7.691], [9.501, 9.419, 21.982], [3.263, 9.943, 16.893], [2.798, 6.713, 15.508], [0.114, 0.67, 21.702], [6.832, 7.669, 23.073], [5.681, 2.419, 23.512], [4.242, 2.418, 21.992], [2.873, 9.411, 23.455], [4.101, 9.373, 19.896], [0.429, 5.92, 23.518], [1.615, 7.558, 17.692], [5.682, 5.923, 23.512], [8.743, 2.284, 15.338], [1.848, 2.865, 19.049], [6.833, 4.17, 23.078], [2.872, 5.914, 23.466], [9.311, 9.66, 19.773], [0.114, 4.168, 21.706], [9.498, 2.42, 21.985], [5.159, 5.851, 17.245], [2.836, 0.668, 21.507], [5.361, 4.168, 21.696], [2.873, 2.41, 23.471], [10.355, 6.146, 15.857], [9.5, 5.92, 21.981], [6.132, 3.344, 15.321], [0.429, 2.417, 23.522], [0.316, 5.096, 18.309], [6.747, 2.121, 18.588], [3.738, 6.001, 19.934], [4.443, 7.556, 17.827], [9.889, 0.616, 15.512], [1.591, 5.523, 16.74], [8.517, 5.669, 19.521], [2.996, 7.886, 19.351], [5.363, 7.666, 21.687], [4.244, 5.916, 21.992], [2.839, 7.656, 21.506], [8.12, 2.423, 23.45], [0.029, 9.312, 18.188], [0.29, 0.927, 17.479], [8.459, 3.783, 17.542], [1.581, 7.665, 23.091], [1.58, 4.164, 23.098], [8.089, 4.169, 21.493], [3.369, 4.737, 17.464], [9.013, 5.899, 17.456], [8.089, 0.674, 21.493], [6.83, 0.67, 23.076], [1.502, 9.329, 19.452], [2.209, 8.613, 15.984], [8.12, 9.42, 23.443], [3.49, 4.039, 19.387], [4.303, 2.38, 19.935], [7.859, 0.544, 19.318], [2.837, 4.157, 21.514], [0.43, 9.417, 23.519], [4.246, 9.416, 21.984], [9.21, 2.491, 19.753], [1.582, 0.666, 23.094], [0.38, 1.502, 14.119], [0.117, 7.67, 21.697], [7.53, 3.921, 19.428], [5.681, 9.419, 23.505], [8.121, 5.923, 23.445], [6.571, 9.7, 19.013], [8.091, 7.667, 21.49], [8.298, 0.473, 17.244], [5.688, 4.586, 18.778], [5.359, 0.67, 21.69], [0.165, 2.965, 18.104], [7.275, 2.134, 16.602], [8.437, 9.849, 14.499], [3.043, 0.797, 12.923], [4.849, 2.071, 13.81], [7.032, 6.489, 17.388], [7.379, 7.706, 19.379], [9.944, 4.06, 14.649], [0.907, 3.626, 16.297], [1.526, 2.304, 12.535], [6.189, 0.706, 15.318], [7.859, 6.618, 12.208], [5.438, 9.46, 17.125], [9.092, 7.466, 14.588], [2.83, 0.696, 19.214], [0.304, 9.254, 15.939], [4.375, 7.317, 13.982], [9.242, 7.832, 17.847]]}, "structure_after_r2SCAN": {"cell_angstrom": [10.5, 10.5, 29.0], "elements": "O O O O O Si Si O Si Si Si O Si Si O O O Si O Si Si O O Si Si Si O O O O O Si O O O O O O O O Si O O O Si O O O O O O O O Si O O O Si Si O Si Si Si O Si O Si O O O O O Hf O O O Hf O Hf O O O O O O O Hf O O O Hf Hf O O O O Hf O O O O O O Hf Hf O Hf O Hf O O Hf O O Hf Hf O O Hf O Hf O Hf O Hf O Hf O O Hf O Hf O O Hf O O O O O O O Hf Hf O O Ca O Ca Ca O Ca O O Ca Ca Ca O Ca O", "tags": "1010110000001111001011010011000100110011101000010101110010110100101101102112222212121122122122212121111111122221112221122112111222121212212112111111111111111111", "positions_angstrom": [[10.078, 7.428, 11.121], [6.463, 9.793, 5.478], [7.643, 5.359, 15.142], [7.145, 3.904, 5.859], [6.452, 4.462, 13.013], [9.36, 0.795, 9.259], [5.062, 9.721, 6.316], [4.737, 3.018, 6.402], [2.286, 0.317, 6.396], [1.471, 7.931, 7.665], [6.609, 5.971, 8.751], [3.157, 4.156, 8.132], [3.847, 4.818, 11.65], [9.512, 5.946, 11.588], [1.244, 8.146, 9.254], [3.265, 4.004, 12.881], [5.326, 6.929, 8.377], [5.747, 4.28, 6.594], [2.527, 9.066, 13.916], [3.699, 2.698, 7.592], [0.384, 8.72, 10.508], [4.802, 3.761, 10.812], [3.79, 0.089, 5.76], [6.238, 4.761, 14.684], [8.681, 3.822, 6.427], [6.807, 9.943, 8.745], [9.901, 9.954, 10.004], [3.971, 9.289, 11.764], [4.597, 8.189, 6.206], [6.177, 4.528, 8.145], [0.676, 4.201, 8.771], [4.16, 2.365, 10.312], [8.748, 3.639, 8.047], [8.982, 10.395, 5.539], [10.385, 5.014, 12.529], [6.702, 5.734, 10.311], [1.889, 9.407, 7.107], [8.011, 6.479, 8.031], [9.771, 2.238, 9.983], [7.728, 0.733, 9.187], [2.174, 4.166, 9.423], [4.516, 2.015, 8.811], [5.01, 5.728, 15.056], [9.978, 0.842, 7.755], [9.97, 1.032, 6.139], [5.452, 10.163, 7.855], [8.366, 7.775, 5.716], [2.502, 2.715, 10.242], [2.732, 6.909, 7.412], [1.352, 9.41, 11.585], [0.962, 0.732, 5.532], [5.972, 8.568, 14.701], [4.836, 1.178, 11.131], [2.584, 9.893, 12.549], [9.45, 2.54, 5.78], [2.49, 1.681, 7.269], [4.889, 6.098, 11.994], [7.912, 9.303, 6.057], [5.309, 10.134, 11.407], [6.186, 9.453, 10.191], [9.066, 6.73, 6.771], [6.55, 5.66, 11.908], [4.341, 6.862, 7.067], [4.889, 5.607, 6.162], [6.534, 10.02, 14.302], [9.337, 5.275, 6.089], [9.697, 3.758, 9.332], [6.171, 10.382, 12.734], [0.046, 7.358, 7.101], [2.658, 5.257, 10.544], [9.206, 4.947, 10.292], [7.828, 9.237, 7.691], [8.803, 9.39, 21.772], [2.716, 9.939, 16.722], [2.322, 6.69, 15.145], [-0.584, 0.64, 21.492], [6.135, 7.64, 22.863], [4.983, 2.39, 23.302], [3.544, 2.388, 21.783], [2.175, 9.382, 23.245], [3.396, 9.354, 19.67], [-0.269, 5.89, 23.308], [1.248, 7.324, 17.402], [4.984, 5.893, 23.302], [8.38, 2.272, 15.188], [1.242, 2.858, 18.856], [6.135, 4.141, 22.868], [2.174, 5.885, 23.256], [8.594, 9.583, 19.568], [-0.583, 4.138, 21.496], [8.8, 2.39, 21.775], [4.648, 5.819, 17.161], [2.138, 0.638, 21.297], [4.664, 4.138, 21.486], [2.175, 2.381, 23.261], [9.924, 6.154, 15.568], [8.802, 5.89, 21.771], [5.756, 3.324, 15.263], [-0.268, 2.388, 23.312], [-0.177, 5.07, 18.003], [6.182, 2.134, 18.356], [3.096, 5.979, 19.686], [3.925, 7.549, 17.613], [9.686, 0.779, 15.175], [1.17, 5.483, 16.402], [8.087, 5.67, 19.332], [2.353, 7.841, 19.123], [4.665, 7.636, 21.477], [3.546, 5.886, 21.782], [2.141, 7.626, 21.296], [7.422, 2.394, 23.24], [-0.789, 9.553, 17.892], [-0.13, 1.017, 17.165], [7.979, 3.756, 17.36], [0.883, 7.636, 22.882], [0.882, 4.135, 22.888], [7.391, 4.14, 21.283], [2.893, 4.636, 17.207], [8.562, 5.848, 17.222], [7.391, 0.644, 21.283], [6.132, 0.641, 22.866], [0.784, 9.286, 18.973], [1.722, 8.562, 15.837], [7.422, 9.391, 23.233], [2.889, 4.002, 19.182], [3.672, 2.332, 19.709], [7.159, 0.557, 19.224], [2.139, 4.128, 21.304], [-0.268, 9.388, 23.309], [3.548, 9.386, 21.774], [8.596, 2.453, 19.552], [0.884, 0.636, 22.884], [0.064, 1.63, 13.732], [-0.581, 7.641, 21.488], [6.992, 3.965, 19.229], [4.984, 9.39, 23.296], [7.423, 5.894, 23.235], [5.93, 9.684, 18.838], [7.393, 7.638, 21.28], [7.909, 0.425, 17.235], [5.129, 4.57, 18.7], [4.662, 0.64, 21.481], [-0.393, 2.993, 17.873], [6.908, 2.063, 16.473], [8.145, 10.054, 14.385], [2.75, 0.972, 12.744], [4.48, 2.098, 13.789], [6.537, 6.362, 17.314], [6.934, 7.74, 19.13], [9.44, 4.114, 14.419], [0.402, 3.573, 16.026], [1.304, 2.759, 12.459], [5.784, 0.664, 15.223], [8.006, 6.359, 12.275], [4.847, 9.491, 16.991], [8.516, 7.838, 14.968], [2.174, 0.664, 18.978], [-0.148, 9.301, 15.684], [4.075, 7.366, 13.892], [8.67, 7.892, 17.341]]}, "run_times": ["melt and quench of 2 cells with the learned potential PET-MAD, 64 runs (160 atoms): 2,224 to 5,007 s each on 4 vCPUs (AMD EPYC, Intel Xeon).", "r²SCAN relaxation, 128 runs (160 atoms): 94 to 841 s each on 16 vCPUs (AMD EPYC, Intel Xeon).", "HSE06 single point, 4 runs (160 atoms): 440 to 697 s each on 16 vCPUs (AMD EPYC, Intel Xeon)."]}